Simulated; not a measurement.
{"formula": "RbAmO2", "space_group": "P6_3/mmc", "property": "orbital make-up of the electronic states", "method": {"name": "r²SCAN, with Löwdin's projections of the states", "program": "our DFT code", "known_error": "In our tests on 61 crystals, our DFT code and VASP agreed within 0.05 eV on a centre and 1 point on a share nine times in ten, but another choice of orbitals often changes a share by 10 to 60% of itself, and typically moves a centre by 0.1 eV, or by 0.3 for an early metal's d and 0.7 for a metal's p."}, "notes": ["Our DFT code projects the states on free atoms' orbitals, made orthogonal by Löwdin's method, and our own script averages over energy, so counts and shares are approximate.", "A shell's centre is the mean energy of the middle 80% of its filled states, over all its element's atoms, and its marks are the means around their 10% and 90% points. Its count includes its share of the bonds, so a formally empty shell has one too.", "What a shell has below the lowest energy that is counted, as in the 2s bands of N, O and F, is left out, so its count can be short.", "Energies are from the Fermi level, and states are counted down to −12 eV, or −17 for Rb 4p. A shell may have gaps between its marks, so its centre is a mean and needn't be a level. Weight in a distant band can pull a mark far out, and the centre too.", "In reality the 5f states of Am are much changed by spin–orbit coupling and by correlation, which are left out, so their figures are only a rough guide.", "Densities of states are of both spins, and are converged to about 5%, except beside narrow peaks and in dips. Those at the Fermi level are averaged over about 0.1 eV, so beside a steep edge they take in its tail.", "The empty d shell of Rb isn't projected on, though those of Ca, Sr and Ba are. So the other atoms' figures take in part of that weight, and can read up to about a fifth higher than they would beside one of those three.", "The rest of the states lies in shells that aren't named, such as most elements' outer s, or in no orbital, as between the atoms. Most metals' empty p shells aren't projected on, so their neighbours' counts and shares take in part of that weight.", "The d shell of Am is wide enough to take in part of the neighbours' states, so its weight in the filled states and at the Fermi level can be too high.", "These states are calculated without spin–orbit coupling, which would split Rb 4p.", "The remaining notes are on the crystal's structure and ground state.", "Nearly all the compounds of Am from which the hull is built are copies of like elements' compounds, so a missing competing phase is likelier than usual.", "A partly filled 5f shell has several states in r²SCAN, and a calculation can end in one that is up to 0.1 eV per atom above the lowest, with another gap and another ranking of the magnetic orders. In our tests against measurement, r²SCAN bound trivalent americium too weakly, by about 0.8 eV for each Am atom, and tetravalent by 0.4. So it can make americium divalent where it really isn't.", "The ground state's moments on americium are the spins alone, without the orbital moments that spin–orbit coupling brings. In trivalent americium, the usual kind, the orbital moment cancels the spin, so americium may really have no moment.", "r²SCAN can give a metal moments that are too large, or that the real one lacks, and can choose the wrong order."], "caution": "The crystal's structure or ground state is in some doubt; see the notes after the results.", "structure": {"cell": {"a": 3.627, "c": 12.93}, "sites": [["Rb", "2c", "1/3", "2/3", 0.25], ["Am", "2a", 0, 0, 0], ["O", "4f", "1/3", "2/3", 0.5888]], "relaxed_in": "r²SCAN", "starting_structure": "a guess, made by putting other elements into another crystal's structure, with its cell estimated from like compounds, by learned potentials and a fit to DFT's volumes"}, "values": {"filled_shells": {"Rb 4p": {"electrons_per_atom": 5.9, "centre_eV": -12.96, "lower_mark_eV": -13.6, "upper_mark_eV": -12.7}, "Am 6d": {"electrons_per_atom": 1.2, "centre_eV": -4.48, "lower_mark_eV": -5.2, "upper_mark_eV": -2.9}, "Am 5f": {"electrons_per_atom": 6.3, "centre_eV": -1.28, "lower_mark_eV": -3.1, "upper_mark_eV": -0.6}, "O 2p": {"electrons_per_atom": 4.9, "centre_eV": -4.1, "lower_mark_eV": -5.0, "upper_mark_eV": -3.3}}, "states_at_the_fermi_level_per_eV_per_atom": 0.14, "mean_states_per_eV_per_atom_in_ranges_from_the_fermi_level": {"−1.5 to 0 eV": 0.83, "−0.3 to 0 eV": 0.15, "0 to 0.3 eV": 0.47, "0 to 1.5 eV": 0.18}, "shares_at_the_fermi_level_percent": {"Am 5f": 80, "O 2p": 16, "the rest": 3}, "states_at_the_fermi_level_per_eV_per_atom_of_its_element": {"Am 6d": 0.002, "Am 5f": 0.45, "O 2p": 0.045}}, "ground_state": {"method": "r²SCAN", "program": "our DFT code", "energy_above_hull_meV_per_atom": 0, "magnetic_order": "ferromagnetic", "kind_of_order_is_decided_in_this_method": false}, "notes_on_the_results": {"notes": ["Within 1.5 eV of the Fermi level the density of states, per eV and atom and averaged over about 0.1 eV, is highest (2.18) at −1.10 eV. It stays above half of that from −1.38 to −0.98 eV. Within 1.5 eV of the Fermi level it is lowest (0.002) at +0.85 eV.", "The remaining notes are on the crystal's structure and ground state.", "The magnetic order is undecided, since the lowest states are too close to rank with confidence.", "r²SCAN puts the filled 5f levels of americium too high and the empty ones too low, which can close a gap, and then makes its magnetic order unreliable. Such salts are usually insulators, so the real crystal may well have a gap.", "Spin–orbit coupling takes the ground state's density of states at the Fermi level from 0.14 to 0.39 per eV per atom."]}, "run_times": {"this_property": ["Our DFT code, r²SCAN single point with density of states (8 atoms, 363 k-points, 2,205-point k-mesh for the density of states, spin-polarised): 36 s on 16 vCPUs (Intel Xeon)."]}}